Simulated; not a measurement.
{"formula": "TaFe2", "space_group": "P6_3/mmc", "property": "dilute substitutional solute", "of": {"solute": "Mn"}, "method": {"name": "r²SCAN supercell, relaxed in a fixed cell and corrected for its strain", "program": "dft", "known_error": "In pure non-magnetic metals, plain r²SCAN missed 22 measured heats of solution by 0.13 eV on average and up to 0.5, 32 changes of volume by 0.6 Å³ and up to 3.8, with transition metals' the worst, and 18 bindings with a vacancy by 0.07 eV and up to 0.2, and all three heats at saturation were 0.3 to 0.7 eV too high; no compound was checked; no magnet was checked in this functional."}, "notes": ["One atom of Mn took the place of one of Ta or Fe in a ferromagnetic supercell of 48 atoms that repeats every 9.3 Å, and the atoms were relaxed in the fixed cell. Each of three unlike sites was calculated.", "An element's sites are numbered in the order in which the structure lists them.", "The values leave out spin–orbit coupling.", "The remaining notes are on the crystal's structure and ground state.", "r²SCAN can give a metal moments that are too large, or that the real one lacks, and can choose the wrong order."], "values": {"replaces": "Ta", "heat_of_solution_from_its_element_eV": -0.35, "chemical_potential_of_the_replaced_atom_for_that_heat_from_its_element_eV": -0.25, "heat_of_solution_at_saturation_eV": 0.12, "change_of_volume_Å3_per_solute_atom": -3.2, "solute_moment_μB": 3.6}, "structure": {"cell": {"a": 4.863, "c": 7.907}, "sites": [["Ta", "4f", "1/3", "2/3", 0.0578], ["Fe", "2a", 0, 0, 0], ["Fe", "6h", 0.8307, 0.6614, 0.25]], "relaxed_in": "r²SCAN", "starting_structure": "a calculated one from the Materials Project"}, "ground_state": {"method": "r²SCAN", "program": "dft", "energy_above_hull_meV_per_atom": 0, "magnetic_order": "ferromagnetic"}, "notes_on_the_results": {"notes": ["Its heat of solution on Ta is −0.35 eV, counted from antiferromagnetic δ-Mn (space group Im-3m, lower in r²SCAN than its usual form), so dissolving it gives off heat. That is for the growth of the host that favours the solute most, with a chemical potential, counted from the element at 0 K, of −0.25 eV for Ta, in equilibrium with elemental Fe. The heat would be −0.01 eV on Fe2 and 0.08 eV on Fe1, in the growth that favours each. So those differences needn't be site preferences. The Mn prefers the site of Ta to that of Fe2 by 0.39 eV where the host is grown poorest in Ta, and the site of Ta to that of Fe2 by 0.22 eV where it is poorest in Fe. At saturation the heat on Ta is 0.12 eV, with chemical potentials, counted from the elements at 0 K, of −0.36 eV for Mn and −0.14 eV for Ta, in equilibrium with solid Ta₃MnFe₈ from Alexandria. That heat depends on how stable solid Ta₃MnFe₈ really is, for which only a predicted structure was used. The higher the heat at saturation, the less dissolves.", "With the Mn on Ta, relaxing moves the nearest atoms: 12 Fe by 0.01 Å inwards; 4 Ta by 0.07 Å inwards. The Mn ends 0.03 Å off the site, and as nearest neighbours has 12 Fe at 2.82 to 2.85 Å and 4 Ta at 2.89 to 2.93 Å. By the cell's stress and the host's bulk modulus, each atom of Mn would shrink the crystal by 3.2 Å³, or 24% of a mean atom's volume. The Mn has a moment of 3.63 μB, along the host's. It changes the crystal's net moment by +2.83 μB.", "On Fe2 the Mn would change the volume by +0.1 Å³, has a moment of 2.30 μB along the host's, and has 6 Fe at 2.41 to 2.47 Å and 6 Ta at 2.80 to 2.85 Å. On Fe1 it would change the volume by +0.3 Å³, has a moment of 2.52 μB along the host's, and has 6 Fe at 2.46 Å and 6 Ta at 2.83 Å.", "No site between the atoms was calculated. Each cell was relaxed again after the Mn had been pushed 0.3 Å off its place, so that no symmetry could hold it. That gained no more than 0.02 eV. A lower form may still have been missed. Zero-point motion and the entropy of vibrations are left out."]}, "run_times": {"this_property": ["Choice of a supercell: 2 s on 16 vCPUs (Intel Xeon).", "r²SCAN single point (12 atoms, 960 k-points, spin-polarised): 3.5 min on 16 vCPUs (Intel Xeon).", "r²SCAN single point, 11 runs (spin-polarised): from 34 s (48 atoms, 3×3×3 k-mesh) to 9.6 min (48 atoms, 240 k-points) on 16 vCPUs, summing to 28 min.", "r²SCAN relaxation in a fixed cell, 9 runs (48 atoms, 3×3×3 k-mesh, spin-polarised): from 43 s (4 steps) to 2.5 min (5 steps) on 16 vCPUs, summing to 15 min.", "Together these used 12 vCPU-hours.", "Its runs, timed or not, include those on the perfect crystal, but not any shared ones behind its elements' energies and its competing phases."]}}